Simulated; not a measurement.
{"material": "amorphous SiO₂/largely crystalline HfO₂ with an oxide layer of 75% La and 25% P", "family": "dipole layers between amorphous silica and largely crystalline hafnia", "design": {"dopant": "La", "codopant": "P", "share": 25}, "added_cations_1e14_per_cm2": {"La": 5.44, "P": 1.81}, "method": "Learned potentials made this structure. NEP89 quenched the two films, and PET-MAD relaxed them, and then, with every mass set to 25 u, melted the middle of the stack at 5000 K, held it at 3200 K for 4.5 ps, cooled it to 1400 K in 9 ps and then to 100 K, and relaxed it. r²SCAN at 500 eV (PAW, Γ point, dipole correction) then relaxed it for up to 12 steps, towards 0.12 eV/Å. Atoms tagged 0 stayed where the potentials put them, and those tagged 2 moved as one body. The undoped stacks' and crystalline oxides' values were calculated beforehand in the DFT code, with the same PAW files. A threshold shift is the vacuum step of a blank, which is the same stack with a layer of HfO₂, less this stack's. In trials with P alone, no chain of bonds joined the silica to the hafnia in 3 of 16 cells. The shift of such a cell is that of two separate faces with the oxide between them, and not of a bonded gate stack.", "check_against_measurements": "This method missed its check: for six elements, differences between mean shifts were 0.32 V off, where 0.25 was allowed and predicting no change gives 0.44. That supports a large change's direction, and not its size. The other quantities are unchecked. No measured shift was compared for P.", "limits": "There is no silicon channel, gate metal or fixed charge, and the layer was put at the interface by hand. The potentials have no explicit long-range electrostatics. PET-MAD's energies favour large dipoles more than r²SCAN's do, so it probably exaggerates differences between layers. The slab's free faces can set its gap. The melt's height is fixed by an assumed volume for each oxide, which the added thickness mostly repeats.", "note": "This is one small glass. Its step scatters from glass to glass by 0.6 to 1.2 V, depending on the layer, so only the mean of many is a prediction. A state's shares are as the DFT code divides it among the atoms, and another division would give other shares.", "zero_of_the_shifts": "The blank only adds HfO₂ to HfO₂, which should shift nothing, yet its vacuum step lies 0.26 ± 0.05 V from that of the stack with no layer, for an unknown cause. So the zero of these shifts is unsure by about that much, and those from the blank were mostly more negative than the measured ones.", "threshold_shift_of_all_cells_V": {"mean": -0.515, "standard_error": 0.074, "cells": 128, "mean_from_the_stack_with_no_layer": -0.25}, "r2SCAN": {"vacuum_step_hafnia_less_silica_eV": 0.046, "slab_gap_eV": 4.047, "highest_filled_state_shares": {"O": 0.95, "Si": 0.0, "Hf": 0.04, "La": 0.0, "P": 0.0}, "lowest_empty_state_shares": {"O": 0.67, "Si": 0.2, "Hf": 0.0, "La": 0.12, "P": 0.0}, "threshold_shift_V": -1.723, "largest_force_left_eV_per_angstrom": 0.059, "dopants": {"La": {"effective_coordination_number": 4.56, "oxygen_bond_angstrom": 2.379, "share_of_its_oxygens_on_Si": 0.3, "share_of_its_oxygens_on_Hf": 0.48}, "P": {"effective_coordination_number": 3.77, "oxygen_bond_angstrom": 1.541, "share_of_its_oxygens_on_Si": 0.12, "share_of_its_oxygens_on_Hf": 0.12}}, "Si_O_Si_bridges": 44, "oxygens_on_one_Si": 8, "O_O_bonds": 0}, "structure_from_the_learned_potentials": {"cell_angstrom": [10.5, 10.5, 30.0], "elements": "O O O O Si O O Si Si Si O O Si O O O O Si Si O O O O O Si Si O Si O O O O O Si Si Si O Si Si Si Si O O O O O O Si O O O O O O O O O O Si Si Si O O Si O O Si O O O Si O O O Hf O O Hf O O O Hf O O Hf O Hf Hf O O O O Hf Hf Hf O O O Hf Hf O O O O O O O Hf Hf Hf Hf O O Hf Hf O O O O Hf O O Hf Hf O Hf O Hf O O O Hf O O O O O O Hf O O O O O O O O O O O La P La O O O La O O La O La O O P La", "tags": "0100101111100111011011101001101010000000011100100110101000010000011011102121121212222122211211122112222222111111122211111211211212121212222212111111111111111111111111", "positions_angstrom": [[6.782, 2.084, 7.583], [9.562, 8.376, 11.022], [2.41, 1.189, 8.381], [6.141, 0.869, 5.344], [0.938, 3.688, 12.105], [6.708, 7.78, 6.612], [5.991, 7.039, 12.32], [10.414, 1.063, 11.602], [10.46, 5.366, 9.862], [6.56, 8.478, 11.856], [2.54, 3.329, 12.047], [4.824, 8.987, 5.465], [7.979, 6.825, 7.03], [4.864, 1.919, 12.066], [4.539, 6.052, 10.25], [1.063, 6.384, 10.416], [10.348, 5.186, 8.265], [2.385, 0.344, 9.77], [8.565, 7.496, 9.976], [9.706, 1.882, 7.986], [1.357, 0.824, 10.907], [7.726, 8.914, 12.875], [8.974, 5.961, 10.35], [5.014, 4.557, 7.781], [5.172, 0.636, 11.124], [10.426, 5.354, 6.65], [1.465, 5.712, 6.198], [7.524, 4.656, 17.15], [2.091, 9.288, 9.439], [2.702, 5.34, 8.476], [0.297, 3.965, 10.622], [10.083, 3.88, 6.094], [7.609, 4.37, 18.812], [9.359, 0.531, 8.82], [7.016, 2.098, 5.971], [4.957, 0.007, 6.072], [5.346, 5.989, 5.522], [6.513, 0.741, 8.44], [1.21, 9.049, 8.104], [5.143, 7.518, 6.132], [9.977, 2.309, 6.44], [7.118, 8.122, 10.377], [9.905, 10.442, 12.64], [0.071, 2.371, 12.54], [9.336, 6.486, 6.155], [7.905, 10.429, 8.459], [3.82, 0.314, 10.389], [2.366, 6.455, 7.349], [0.948, 1.643, 6.105], [5.57, 9.754, 11.871], [6.223, 1.073, 9.991], [7.331, 5.355, 7.219], [10.139, 8.098, 13.658], [8.602, 1.874, 5.631], [4.097, 3.524, 9.984], [1.222, 7.476, 7.894], [6.362, 3.542, 5.57], [3.753, 7.246, 6.995], [2.174, 0.802, 6.785], [4.832, 6.026, 11.868], [5.979, 4.816, 6.5], [10.334, 9.829, 8.379], [5.356, 10.391, 7.669], [4.13, 4.898, 9.097], [1.809, 9.721, 6.756], [3.64, 6.603, 12.892], [4.09, 3.279, 11.606], [3.577, 0.885, 5.964], [9.364, 0.994, 10.37], [4.993, 4.472, 12.263], [9.31, 8.945, 12.585], [8.545, 7.534, 8.35], [7.656, 5.546, 22.83], [4.246, 1.793, 18.903], [2.404, 6.665, 23.126], [2.36, 6.905, 20.891], [0.574, 4.451, 18.946], [9.406, 1.413, 23.128], [9.457, 9.4, 20.737], [7.654, 8.072, 22.638], [9.32, 4.202, 20.689], [4.154, 4.081, 24.226], [4.146, 2.825, 22.643], [5.904, 8.038, 24.589], [2.404, 1.416, 23.128], [7.699, 1.662, 18.91], [5.906, 6.664, 23.121], [4.153, 9.33, 24.224], [2.407, 5.231, 24.656], [8.29, 9.039, 15.896], [9.302, 1.678, 21.012], [0.651, 8.071, 22.64], [7.656, 8.327, 20.526], [2.403, 0.448, 19.246], [4.197, 3.029, 20.513], [5.907, 5.23, 24.65], [0.652, 2.822, 22.645], [5.904, 6.936, 20.994], [5.874, 0.36, 19.16], [5.905, 1.414, 23.126], [9.405, 2.786, 24.598], [2.402, 8.038, 24.596], [5.904, 10.478, 24.653], [2.405, 10.48, 24.654], [4.154, 0.299, 22.834], [7.654, 2.822, 22.642], [5.926, 1.652, 20.926], [9.438, 5.658, 19.246], [7.641, 2.97, 20.506], [0.626, 3.11, 20.541], [4.105, 8.35, 20.498], [2.433, 4.178, 20.618], [4.189, 6.942, 18.998], [0.654, 9.327, 24.225], [7.655, 9.326, 24.223], [9.405, 10.476, 24.655], [4.102, 9.729, 18.924], [2.379, 9.461, 20.755], [5.954, 4.201, 20.755], [9.447, 0.375, 19.33], [9.432, 6.885, 20.912], [7.655, 0.297, 22.836], [2.39, 5.59, 19.137], [5.856, 5.708, 19.366], [9.404, 8.035, 24.592], [0.703, 8.271, 20.456], [2.454, 5.004, 17.161], [7.656, 4.08, 24.223], [4.026, 5.116, 14.902], [9.404, 5.229, 24.652], [5.879, 9.429, 20.687], [0.655, 4.078, 24.229], [2.521, 1.666, 20.949], [5.903, 2.789, 24.594], [0.75, 9.601, 18.844], [0.655, 0.295, 22.835], [0.657, 5.544, 22.836], [2.403, 2.789, 24.6], [9.406, 6.663, 23.123], [4.146, 8.074, 22.64], [0.612, 1.633, 19.257], [4.154, 5.548, 22.835], [4.692, 7.571, 15.095], [0.614, 6.938, 18.838], [7.605, 6.959, 18.995], [9.01, 5.335, 16.967], [2.166, 1.069, 17.235], [6.07, 0.127, 17.077], [0.991, 0.341, 15.191], [9.599, 0.288, 17.318], [6.492, 8.266, 16.811], [3.693, 6.561, 14.605], [0.767, 4.652, 15.76], [2.365, 2.633, 15.352], [7.091, 3.352, 16.319], [4.268, 4.416, 18.902], [1.303, 7.112, 12.442], [6.205, 5.645, 17.165], [7.648, 9.615, 18.94], [4.252, 3.583, 16.685], [0.126, 2.47, 16.24], [0.028, 9.027, 16.374], [0.759, 4.89, 13.172], [2.211, 6.907, 14.851], [1.394, 1.583, 16.0], [7.921, 1.11, 16.25]]}, "structure_after_r2SCAN": {"cell_angstrom": [10.5, 10.5, 30.0], "elements": "O O O O Si O O Si Si Si O O Si O O O O Si Si O O O O O Si Si O Si O O O O O Si Si Si O Si Si Si Si O O O O O O Si O O O O O O O O O O Si Si Si O O Si O O Si O O O Si O O O Hf O O Hf O O O Hf O O Hf O Hf Hf O O O O Hf Hf Hf O O O Hf Hf O O O O O O O Hf Hf Hf Hf O O Hf Hf O O O O Hf O O Hf Hf O Hf O Hf O O O Hf O O O O O O Hf O O O O O O O O O O O La P La O O O La O O La O La O O P La", "tags": "0100101111100111011011101001101010000000011100100110101000010000011011102121121212222122211211122112222222111111122211111211211212121212222212111111111111111111111111", "positions_angstrom": [[6.782, 2.084, 7.583], [9.556, 8.389, 10.984], [2.41, 1.189, 8.381], [6.141, 0.869, 5.344], [0.927, 3.702, 12.047], [6.708, 7.78, 6.612], [6.05, 7.002, 12.27], [10.412, 1.064, 11.596], [10.417, 5.361, 9.858], [6.559, 8.471, 11.83], [2.529, 3.365, 11.968], [4.824, 8.987, 5.465], [7.979, 6.825, 7.03], [4.836, 1.915, 12.054], [4.588, 6.063, 10.189], [1.025, 6.385, 10.363], [10.348, 5.186, 8.265], [2.386, 0.339, 9.768], [8.553, 7.501, 9.972], [9.706, 1.882, 7.986], [1.354, 0.796, 10.904], [7.732, 8.896, 12.835], [8.934, 5.958, 10.338], [5.014, 4.557, 7.781], [5.161, 0.628, 11.126], [10.426, 5.354, 6.65], [1.465, 5.712, 6.198], [7.521, 4.603, 16.788], [2.103, 9.283, 9.425], [2.702, 5.34, 8.476], [0.272, 3.946, 10.564], [10.083, 3.88, 6.094], [7.636, 4.303, 18.44], [9.359, 0.531, 8.82], [7.016, 2.098, 5.971], [4.957, 0.007, 6.072], [5.346, 5.989, 5.522], [6.513, 0.741, 8.44], [1.21, 9.049, 8.104], [5.143, 7.518, 6.132], [9.977, 2.309, 6.44], [7.107, 8.151, 10.338], [9.854, 10.458, 12.618], [0.079, 2.382, 12.501], [9.336, 6.486, 6.155], [7.905, 10.429, 8.459], [3.817, 0.285, 10.389], [2.366, 6.455, 7.349], [0.948, 1.643, 6.105], [5.566, 9.748, 11.874], [6.206, 1.068, 9.985], [7.331, 5.355, 7.219], [10.18, 8.093, 13.582], [8.602, 1.874, 5.631], [4.096, 3.511, 9.95], [1.222, 7.476, 7.894], [6.362, 3.542, 5.57], [3.753, 7.246, 6.995], [2.174, 0.802, 6.785], [4.87, 6.02, 11.809], [5.979, 4.816, 6.5], [10.334, 9.829, 8.379], [5.356, 10.391, 7.669], [4.13, 4.898, 9.097], [1.809, 9.721, 6.756], [3.66, 6.636, 12.751], [4.083, 3.284, 11.574], [3.577, 0.885, 5.964], [9.367, 1.012, 10.358], [5.024, 4.465, 12.182], [9.31, 8.942, 12.553], [8.545, 7.534, 8.35], [7.709, 5.472, 22.446], [4.323, 1.756, 18.536], [2.457, 6.591, 22.742], [2.396, 6.844, 20.504], [0.598, 4.396, 18.551], [9.459, 1.34, 22.744], [9.515, 9.343, 20.349], [7.707, 7.998, 22.254], [9.353, 4.152, 20.316], [4.207, 4.007, 23.842], [4.199, 2.751, 22.259], [5.957, 7.964, 24.205], [2.457, 1.342, 22.744], [7.743, 1.605, 18.541], [5.959, 6.59, 22.737], [4.206, 9.256, 23.84], [2.46, 5.157, 24.272], [8.318, 8.968, 15.629], [9.351, 1.628, 20.628], [0.704, 7.998, 22.256], [7.708, 8.273, 20.157], [2.46, 0.402, 18.874], [4.244, 2.975, 20.157], [5.96, 5.156, 24.266], [0.705, 2.748, 22.261], [5.957, 6.88, 20.616], [5.923, 0.316, 18.812], [5.958, 1.34, 22.742], [9.458, 2.712, 24.214], [2.455, 7.964, 24.212], [5.957, 10.404, 24.269], [2.458, 10.406, 24.27], [4.207, 0.225, 22.45], [7.707, 2.748, 22.258], [5.976, 1.595, 20.557], [9.466, 5.608, 18.883], [7.682, 2.914, 20.134], [0.652, 3.057, 20.163], [4.154, 8.296, 20.123], [2.456, 4.112, 20.25], [4.238, 6.89, 18.63], [0.707, 9.253, 23.841], [7.708, 9.252, 23.839], [9.458, 10.403, 24.271], [4.157, 9.679, 18.56], [2.421, 9.403, 20.376], [6.008, 4.146, 20.4], [9.49, 0.332, 18.958], [9.497, 6.825, 20.536], [7.708, 0.223, 22.452], [2.443, 5.526, 18.786], [5.895, 5.644, 19.01], [9.457, 7.961, 24.208], [0.752, 8.212, 20.072], [2.514, 4.909, 16.841], [7.709, 4.006, 23.839], [4.124, 5.147, 14.708], [9.457, 5.155, 24.268], [5.929, 9.371, 20.319], [0.708, 4.004, 23.845], [2.59, 1.599, 20.567], [5.956, 2.715, 24.21], [0.816, 9.556, 18.457], [0.708, 0.221, 22.451], [0.71, 5.47, 22.452], [2.456, 2.715, 24.216], [9.46, 6.589, 22.739], [4.199, 8.0, 22.256], [0.665, 1.577, 18.893], [4.207, 5.474, 22.451], [4.658, 7.643, 14.924], [0.629, 6.893, 18.418], [7.662, 6.902, 18.638], [9.009, 5.273, 16.592], [2.303, 1.177, 16.89], [6.074, 0.121, 16.731], [1.204, 0.236, 14.869], [9.665, 0.284, 16.957], [6.509, 8.224, 16.545], [3.711, 6.568, 14.482], [0.717, 4.603, 15.602], [2.451, 2.584, 14.908], [7.074, 3.302, 15.963], [4.304, 4.366, 18.575], [1.354, 7.161, 12.351], [6.233, 5.614, 16.825], [7.689, 9.563, 18.568], [4.249, 3.406, 16.396], [0.212, 2.372, 15.815], [0.082, 8.952, 16.107], [0.728, 4.931, 13.059], [2.221, 6.883, 14.722], [1.517, 1.539, 15.602], [7.928, 1.051, 15.905]]}, "run_times": ["melt and quench of 2 cells with the learned potential PET-MAD, 64 runs (166 atoms): 2,518 to 6,995 s each on 4 vCPUs (AMD EPYC, Intel Xeon).", "r²SCAN relaxation, 128 runs (166 atoms): 120 to 967 s each on 16 vCPUs (AMD EPYC, Intel Xeon).", "HSE06 single point, 4 runs (166 atoms): 465 to 1,938 s each on 16 vCPUs (AMD EPYC, Intel Xeon)."]}